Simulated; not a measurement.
{"formula": "Sr2ScIrO6", "space_group": "C2/m", "property": "phonon spectrum", "method": {"name": "harmonic phonons by finite displacements in r²SCAN", "program": "Our DFT code for the forces and phonopy 4.13 for the dynamical matrices, with our own scripts for the force constants, their interpolation and the sums", "known_error": "In our tests of r²SCAN, 11 of 136 crystals with a measured structure had an imaginary mode, and in 7 crystals whose lowest mode was at 20i to 73i cm⁻¹, VASP's lay within 9 cm⁻¹ of it. Those tests had phonopy's usual interpolation, and not this one, which hasn't been tested against measurement. It's least sure for the softest sound waves, which it can make too stiff or too soft, above all in layers, chains or molecules."}, "notes": ["The force constants are from frozen waves at 6 distinct wavevectors, on a superlattice that is at least 11 Å across. The softest waves were calculated again with more k-points.", "The electrons are smeared by 0.15 eV, which weakens any anomaly that comes from the Fermi surface.", "The zone's boundary is listed only where a wave doubles the cell.", "The k-points can move a metal's low modes far: in our tests a denser mesh raised one by half in one metal, and made a large imaginary one real in another.", "The spectrum is that of this magnetic state, and weak moments that the real metal lacks could hide an instability.", "A negative frequency is an imaginary one.", "Wavevectors q are in the reciprocal axes of the conventional cell.", "The values leave out spin–orbit coupling.", "The remaining notes are on the crystal's structure and ground state.", "Without a U, r²SCAN can turn an insulating oxide or halide with moments into a metal.", "The magnetic orders were compared without spin–orbit coupling, which is strong on Ir, and can change which is lowest.", "r²SCAN can give a metal moments that are too large, or that the real one lacks, and can choose the wrong order."], "caution": "Some of these results are doubtful; see the notes after them.", "structure": {"cell": {"a": 9.757, "b": 5.629, "c": 5.68, "beta": 125.43}, "sites": [["Sr", "4i", 0.2491, 0, 0.746], ["Sc", "2a", 0, 0, 0], ["Ir", "2d", 0, 0.5, 0.5], ["O", "4i", 0.2573, 0, 0.2042], ["O", "8j", 0.0279, 0.2563, 0.2854]], "relaxed_in": "r²SCAN", "starting_structure": "a calculated one from the Materials Project"}, "values": {"has_imaginary_modes": true, "most_imaginary_frequency_cm-1": -42, "most_imaginary_at": "q = (1, 0, 0)", "highest_frequency_cm-1": 805, "optical_frequencies_at_gamma_cm-1": [53, 60, 120, 126, 128, 131, 134, 144, 176, 285, 296, 310, 312, 315, 323, 343, 351, 364, 368, 380, 391, 585, 600, 603, 605, 616, 805], "frequencies_at_zone_boundary_cm-1": {"q = (1, 0, 0)": [-42, 82, 108, 112, 114, 122, 127, 130, 131, 147, 232, 263, 265, 268, 286, 296, 318, 320, 328, 330, 379, 399, 411, 437, 509, 592, 599, 602, 612, 758], "q = (1/2, 1/2, 1/2)": [77, 94, 98, 99, 106, 109, 125, 125, 147, 157, 252, 257, 264, 274, 278, 297, 303, 310, 324, 342, 384, 386, 408, 441, 468, 587, 601, 603, 609, 760], "q = (0, 0, 1/2)": [78, 86, 98, 101, 108, 119, 138, 153, 154, 176, 178, 201, 249, 279, 291, 296, 302, 326, 328, 336, 364, 369, 392, 432, 569, 576, 608, 611, 633, 784], "q = (1, 0, 1/2)": [82, 88, 95, 109, 111, 112, 138, 139, 157, 176, 179, 210, 249, 277, 294, 295, 307, 322, 328, 345, 355, 377, 383, 433, 569, 582, 608, 611, 633, 785], "q = (1/2, 1/2, 0)": [83, 90, 102, 102, 115, 116, 143, 156, 159, 174, 183, 210, 275, 279, 287, 292, 298, 312, 329, 351, 366, 377, 381, 417, 557, 580, 609, 612, 625, 783]}, "dispersion_cm-1": {"(ζ, 0, 0)": {"ζ = 0": [0, 0, 0, 53, 60, 120, 126, 128, 131, 134, 144, 176, 285, 296, 310, 312, 315, 323, 343, 351, 364, 368, 380, 391, 585, 600, 603, 605, 616, 805], "ζ = 1/2*": [-28, 64, 84, 106, 114, 116, 128, 131, 141, 150, 154, 213, 276, 284, 303, 308, 312, 321, 328, 343, 377, 386, 397, 399, 561, 587, 607, 611, 619, 784], "ζ = 1": [-42, 82, 108, 112, 114, 122, 127, 130, 131, 147, 232, 263, 265, 268, 286, 296, 318, 320, 328, 330, 379, 399, 411, 437, 509, 592, 599, 602, 612, 758]}, "(0, ζ, 0)": {"ζ = 0": [0, 0, 0, 53, 60, 120, 126, 128, 131, 134, 144, 176, 285, 296, 310, 312, 315, 323, 343, 351, 364, 368, 380, 391, 585, 600, 603, 605, 616, 805], "ζ = 1/2*": [79, 84, 102, 113, 115, 120, 126, 157, 159, 159, 186, 212, 276, 285, 297, 297, 299, 316, 320, 355, 370, 371, 400, 410, 549, 573, 607, 612, 620, 777], "ζ = 1": [-42, 82, 108, 112, 114, 122, 127, 130, 131, 147, 232, 263, 265, 268, 286, 296, 318, 320, 328, 330, 379, 399, 411, 437, 509, 592, 599, 602, 612, 758]}, "(0, 0, ζ)": {"ζ = 0": [0, 0, 0, 53, 60, 120, 126, 128, 131, 134, 144, 176, 285, 296, 310, 312, 315, 323, 343, 351, 364, 368, 380, 391, 585, 600, 603, 605, 616, 805], "ζ = 1/4*": [52, 61, 97, 104, 115, 118, 124, 130, 134, 136, 140, 192, 272, 298, 299, 308, 311, 326, 327, 343, 368, 369, 382, 414, 573, 586, 606, 611, 626, 792], "ζ = 1/2": [78, 86, 98, 101, 108, 119, 138, 153, 154, 176, 178, 201, 249, 279, 291, 296, 302, 326, 328, 336, 364, 369, 392, 432, 569, 576, 608, 611, 633, 784]}}, "density_of_states": {"bin_width_cm-1": 50, "percent_of_modes": [1, 9, 19, 7, 4, 12, 14, 9, 5, 0, 2, 5, 10, 0, 0, 3, 0], "percent_imaginary": 0.1}, "mean_frequency_cm-1": null, "zero_point_energy_meV_per_atom": null, "vibrational_entropy_J_per_K_mol_atoms": null, "isochoric_heat_capacity_J_per_K_mol_atoms": null}, "ground_state": {"method": "r²SCAN", "program": "our DFT code", "energy_above_hull_meV_per_atom": 0, "magnetic_order": "ferromagnetic"}, "notes_on_the_results": {"notes": ["For the interpolation, each force constant is shared among its pair's periodic images, with weights that fall as the seventh power of their distance, and the shares are then adjusted to meet Born and Huang's conditions of rotational invariance and zero stress. That leaves the modes at the superlattice's own wavevectors as they were calculated.", "There are imaginary modes at 1 of the 6 wavevectors that were calculated. The lowest calculated mode is 42i cm⁻¹ at the zone-boundary point q = (1, 0, 0). It has 62% of its kinetic energy on O and 38% on Sr. O moves furthest. So in r²SCAN the crystal would distort at 0 K, but that functional can invent such a mode in a magnetic metal. In our test it gave a stable ferromagnet (hcp Co) a mode of about 250i cm⁻¹ in two codes, where PBEsol has a real one at 266 cm⁻¹.", "The sums over the modes don't count as values, since they need every mode to be real. With every imaginary mode taken as a real one of the same size, the sums over the zone give a mean frequency of 310 cm⁻¹, a zero-point energy of 57.7 meV per atom, and at 298 K an entropy of 22.8 and a heat capacity of 20.2 J/(K·mol of atoms). The lowest gap in the spectrum runs from 441 to 468 cm⁻¹.", "It's calculated as a metal, without LO–TO splitting, so if the real crystal has a gap, the top of each band of modes may be too low.", "The forces are those of its calculated ferromagnetic order at 0 K.", "The dispersion's lines are in the reciprocal axes of the conventional cell, and run from Γ up to the wave that doubles the primitive cell. A point with * is interpolated, which is least sure for the lowest branches, and can make a real mode imaginary, or an imaginary one real.", "The remaining notes are on the crystal's structure and ground state.", "By the formula's charges, its Ir has four 5d electrons, and in an octahedron spin–orbit coupling usually leaves such an ion with no moment (J = 0). So the real crystal may well have no moments on Ir, and no order of them. In our tests K₂OsBr₆ and Ba₂YIrO₆ kept their moments even with the coupling, though both are really non-magnetic (Warzanowski et al., doi:10.1103/PhysRevB.108.125120, 2023; and Hammerath et al., arXiv:1707.06027, 2017)."]}, "run_times": {"this_property": ["Our DFT code, r²SCAN single point, 97 runs (spin-polarised): from 18 s (10 atoms, 8×8×8 k-mesh) to 2.6 min (20 atoms, 720 k-points) on 16 vCPUs (AMD EPYC), summing to 1.7 h.", "phonopy, phonon spectrum and thermal properties from given force constants (10 atoms): 2 s on 4 vCPUs (AMD EPYC).", "phonopy, phonon spectrum and thermal properties from given force constants (10 atoms): 4 s on 1 vCPU (Intel Xeon).", "phonopy, phonon density of states from given force constants (10 atoms): 2 s on 1 vCPU (Intel Xeon).", "phonopy, phonon dispersion from given force constants (10 atoms): 1 s on 1 vCPU (Intel Xeon).", "Together these used 27 vCPU-hours."]}}